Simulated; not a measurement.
{"formula": "VNi7Sb2As2", "space_group": "I4/mmm", "property": "Bader charges", "method": {"name": "r²SCAN, with Bader's analysis of the density", "program": "our DFT code", "known_error": "In our tests on over 100 crystals, our DFT code's and VASP's mean charges of an element differed by 0.01 e in the median, and by about 0.3 e at most, in perchlorates, where our DFT code's match a calculation with all the electrons."}, "notes": ["Sites are numbered by element in the order of the structure's list, and are given only where an element's atoms differ by 0.05 e or more.", "A Bader charge is not an oxidation state: in a salt it's usually smaller, and in an alloy it also counts how the atoms share the space.", "Our own script averages the atoms' charges, and gives any maximum of the density on a bond between two like atoms of a non-metal or metalloid to those atoms.", "Electrons between the atoms, as in an electride, count as an atom's unless the density has a maximum there.", "The values leave out spin–orbit coupling.", "The remaining notes are on the crystal's structure and ground state.", "r²SCAN can give a metal moments that are too large, or that the real one lacks, and can choose the wrong order."], "caution": "The crystal's structure or ground state is in some doubt; see the notes after the results.", "values": {"mean_charges_e": {"V": 1.16, "Ni": -0.2, "Sb": 0.27, "As": -0.16}, "charges_of_unlike_sites_e": {"Ni1": -0.36, "Ni2": -0.19, "Ni3": -0.16}, "mean_basin_volumes_Å3": {"V": 9.3, "Ni": 12.4, "Sb": 22.0, "As": 20.6}}, "structure": {"cell": {"a": 3.586, "c": 28.17}, "sites": [["V", "2a", 0, 0, 0], ["Ni", "2b", 0, 0, 0.5], ["Ni", "4e", 0, 0, 0.3044], ["Ni", "8g", 0, 0.5, 0.0611], ["Sb", "4e", 0, 0, 0.2122], ["As", "4e", 0, 0, 0.3861]], "relaxed_in": "r²SCAN", "starting_structure": "a calculated one from the Alexandria database"}, "ground_state": {"method": "r²SCAN", "program": "our DFT code", "energy_above_hull_meV_per_atom": 90, "magnetic_order": "ferromagnetic", "kind_of_order_is_decided_in_this_method": false}, "notes_on_the_results": {"notes": ["The remaining notes are on the crystal's structure and ground state.", "The magnetic order is undecided, since the lowest states are too close to rank with confidence."]}, "run_times": {"this_property": ["Our DFT code, r²SCAN single point with Bader charges (12 atoms, 484 k-points, spin-polarised): 80 s on 16 vCPUs (Intel Xeon)."]}}